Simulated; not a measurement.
{"formula": "C12H8FN2O2V", "space_group": "P-1", "property": "refractive index and optical absorption", "method": {"name": "r²SCAN+rVV10 by independent particles, moved to HSE06's gap, without excitons, local fields, phonons or spin–orbit coupling", "program": "dft", "known_error": "In our tests on three crystals of molecules or rare-gas atoms the refractive index was 6 to 9% too high, partly because their relaxed cells are denser than the measured ones."}, "notes": ["The onsets rest on HSE06's gap, which is too narrow in such crystals, and leave out excitons, which lower a real edge and so take back much of that error, or reverse it. In our two tests, that gap lay 0.3 and 0.4 eV above the measured edge of absorption.", "Coordinates of k are in the reciprocal axes of the conventional cell.", "The remaining notes are on the crystal's structure and ground state.", "In a crystal of molecules, the gap in r²SCAN+rVV10 was typically 35 to 45% narrower than by G₀W₀ in our tests."], "values": {"refractive_index_at_long_wavelengths": 1.99, "electronic_permittivity": 3.96, "refractive_index_at_589_nm": 2.09, "refractive_index_at_589_nm_by_polarisation": {"at 33° from a": 1.77, "at 35° from c": 2.11, "at 56° from c": 2.36}, "birefringence_at_long_wavelengths": 0.49, "birefringence_at_589_nm": 0.591, "abbe_number": 12, "onset_of_direct_absorption_at_1_per_μm_eV": 3.57, "onset_above_band_gap_eV": 0.1, "onset_of_direct_absorption_at_10_per_μm_eV": 3.75, "direct_absorption_at_589_nm_per_μm": 0, "efficiency_of_an_ideal_solar_cell_0.5_μm_thick_by_direct_absorption_percent": 1.0}, "structure": {"cell": {"a": 7.756, "b": 8.356, "c": 9.115, "alpha": 113.25, "beta": 102.81, "gamma": 98.71}, "sites": [["N", "2i", 0.1813, 0.1974, 0.3822], ["N", "2i", 0.255, 0.9262, 0.1583], ["H", "2i", 0.1027, 0.4682, 0.7316], ["H", "2i", 0.1087, 0.4345, 0.4471], ["H", "2i", 0.1843, 0.2326, 0.8195], ["H", "2i", 0.2865, 0.9455, 0.746], ["H", "2i", 0.2967, 0.8067, 0.9293], ["H", "2i", 0.3707, 0.6972, 0.5408], ["H", "2i", 0.3902, 0.5565, 0.9758], ["H", "2i", 0.3974, 0.5388, 0.2445], ["V", "2i", 0.1766, 0.1463, 0.1219], ["C", "2i", 0.1406, 0.3539, 0.6497], ["C", "2i", 0.1418, 0.3359, 0.4902], ["C", "2i", 0.1844, 0.2245, 0.6978], ["C", "2i", 0.2221, 0.0687, 0.4274], ["C", "2i", 0.228, 0.0758, 0.5853], ["C", "2i", 0.263, 0.9226, 0.3065], ["C", "2i", 0.281, 0.9366, 0.6231], ["C", "2i", 0.3014, 0.7978, 0.0453], ["C", "2i", 0.3144, 0.7862, 0.3457], ["C", "2i", 0.3241, 0.7984, 0.5082], ["C", "2i", 0.3538, 0.6568, 0.0734], ["C", "2i", 0.3587, 0.6486, 0.222], ["O", "2i", 0.1004, 0.0239, 0.914], ["O", "2i", 0.3888, 0.2512, 0.1692], ["F", "2i", 0.0686, 0.3307, 0.1641]], "relaxed_in": "r²SCAN+rVV10", "starting_structure": "a measured one from the Crystallography Open Database"}, "ground_state": {"method": "r²SCAN+rVV10", "program": "dft", "energy_above_hull_meV_per_atom": 202, "magnetic_order": "none"}, "notes_on_the_results": {"notes": ["Every transition is moved up by 0.68 eV, which makes the least direct gap 3.56 eV, as in HSE06. The band gap in HSE06 is 3.46 eV, and without phonons nothing is absorbed between the two.", "The transition across r²SCAN+rVV10's least direct gap, at the zone-boundary point k = (0.5, 0, −0.5), is forbidden or nearly so: its Kane energy 2|p|²/m is under 0.01 eV. The first transition at that point whose mean Kane energy is 1 eV or more lies 0.27 eV higher.", "Some polarisation reaches 1 per μm at 3.56 eV, and at 3.71 eV all of them do, a spread of 0.15 eV. The first polarisation lies at 15° from a and the last at 53° from a, 65° apart.", "Up to 11 eV, the mean ε₂, smoothed by 0.1 eV, has 6 peaks, of which the lowest in energy and the most prominent are 8.7 at 4.4 eV, 4.8 at 5.4 eV, 2.7 at 7.4 eV and 2.3 at 8.5 eV."]}, "run_times": {"this_property": ["HSE06 single point with band energies (52 atoms, 3×3×3 k-mesh, bands at 7 k-points): 42 s on 32 vCPUs (Intel Xeon).", "r²SCAN+rVV10 single point with independent-particle optics (52 atoms, 36 k-points, 233 bands, k·p interpolation between the k-points): 50 s on 16 vCPUs (Intel Xeon).", "r²SCAN+rVV10 single point with independent-particle optics (52 atoms, 36 k-points, 1 k-point for the optics, 83 empty bands): 43 s on 16 vCPUs (Intel Xeon).", "Together these used 47 vCPU-minutes."]}}